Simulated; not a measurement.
{"formula": "Ni3In2Se2", "space_group": "R-3m", "property": "Bader charges", "method": {"name": "r²SCAN, with Bader's analysis of the density", "program": "our DFT code", "known_error": "In our tests on over 100 crystals, our DFT code's and VASP's mean charges of an element differed by 0.01 e in the median, and by about 0.3 e at most, in perchlorates, where our DFT code's match a calculation with all the electrons."}, "notes": ["Sites are numbered by element in the order of the structure's list, and are given only where an element's atoms differ by 0.05 e or more.", "A Bader charge is not an oxidation state: in a salt it's usually smaller, and in an alloy it also counts how the atoms share the space.", "Our own script averages the atoms' charges, and gives any maximum of the density on a bond between two like atoms of a non-metal or metalloid to those atoms.", "Electrons between the atoms, as in an electride, count as an atom's unless the density has a maximum there."], "values": {"mean_charges_e": {"Ni": -0.03, "In": 0.65, "Se": -0.61}, "charges_of_unlike_sites_e": {"In1": 0.7, "In2": 0.6}, "mean_basin_volumes_Å3": {"Ni": 12.8, "In": 19.0, "Se": 21.7}}, "structure": {"cell": {"a": 5.421, "c": 14.148}, "sites": [["Ni", "9d", 0.5, 0, 0.5], ["In", "3a", 0, 0, 0], ["In", "3b", 0, 0, 0.5], ["Se", "6c", 0, 0, 0.2825]], "relaxed_in": "r²SCAN", "starting_structure": "a calculated one from the Materials Project"}, "ground_state": {"method": "r²SCAN", "program": "our DFT code", "energy_above_hull_meV_per_atom": 27, "magnetic_order": "none"}, "run_times": {"this_property": ["Our DFT code, r²SCAN single point with Bader charges (7 atoms, 9×9×9 k-mesh): 16 s on 4 vCPUs (AMD EPYC)."]}}